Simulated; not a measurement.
{"series": "Ti(CH3CH(CH2)CH3)CpCl2* → TiCpCl2* + CH3CH(CH2)CH3* (CH3CH(CH2)CH3 is isobutyl, C4H9) (Cp is cyclopentadienyl, C5H5), on the clean faces of conductors", "what_changes": "the face", "about": "These values are gathered from the members' own records, and the series may have further members that aren't given here. A pair of members is compared in the methods that have both. The methods disagree on it if two put it in opposite orders, each by more than any stated margin, and it's otherwise too close to tell if one is within that margin. Signs are counted likewise. A percentage is null where the mean size is within the margin. Agreement between methods doesn't show that they're right.", "quantities": [{"quantity": "the reaction's energy, in eV", "methods_and_checks": ["Plane-wave PAW DFT. rev-vdW-DF2 made the structures and vibrations, from starts that learned potentials proposed, and r²SCAN+rVV10, optB88-vdW and RPBE are single points on those structures. optB88-vdW is close kin to rev-vdW-DF2, so their agreement shows little, and RPBE has no dispersion, so it binds large fragments too weakly. A star marks what is adsorbed. Each fragment is alone in its cell on a clean face, where a film that grows is crowded and rough. Energies are electronic, with no zero-point energy unless they say so. Against 9 binding energies of H, O and small molecules on Ru, Rh and Ir, derived from measurements, the mean absolute error was 0.33 eV (29% of the mean size) in rev-vdW-DF2, 0.49 (43%) in r²SCAN+rVV10, 0.33 (29%) in optB88-vdW and 0.29 (25%) in RPBE. In rev-vdW-DF2, all of them were too strong. RPBE's error is mostly that of NH₃ and two alkanes, which it binds too weakly or not at all. In rev-vdW-DF2, 7 differences between them of over 0.2 eV (0.61 on average) were 25% off, and 100% had the right sign. So rev-vdW-DF2 missed our pass mark (0.2 eV and 25%, with differences under 50% off and 85% right in sign). Trends between faces are barely tested. No measured case had a halogen, a precursor or a large ligand, or was on Mo or a compound. In all 26 whole reactions that were checked against tabulated enthalpies (of metal halides, carbonyls and RuO₄), all four methods put the way from the gaseous precursor to the film too far uphill, by a mean 1.6 to 1.9 eV a molecule (47% to 57% of the mean size). Their spread doesn't show this error, and how it's shared among the steps is unknown."], "members": [{"member": "Al₃Ti(110)", "note": "Ti(CH3CH(CH2)CH3)CpCl2* has a ring that lies on the slab, and holds its Ti by only one carbon, so it's well on the way to splitting. TiCpCl2* has a moment in r²SCAN+rVV10 that differs from rev-vdW-DF2's by over 2 μB, so that energy may include the slab's own magnetism.", "r²SCAN+rVV10": -1.0, "optB88-vdW": -0.81, "RPBE": -1.3}, {"member": "γ-TiAl(110)", "note": "TiCpCl2* has a moment, but r²SCAN+rVV10 would make the whole slab a magnet. So that method ran without spin, and its energy includes rev-vdW-DF2's change with spin, of -0.02 eV. TiCpCl2* has a moment in RPBE that differs from rev-vdW-DF2's by over 2 μB, so that energy may include the slab's own magnetism.", "rev-vdW-DF2": -0.64, "r²SCAN+rVV10": -0.61, "optB88-vdW": -0.64, "RPBE": -1.11}]}, {"quantity": "the barrier, as the rise from the reactants to the highest of them, the top and the products, in eV"}]}